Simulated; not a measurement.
{"formula": "BiIrI6", "space_group": "C2", "property": "Mössbauer parameters", "of": {"nucleus": "193Ir"}, "method": {"name": "r²SCAN+rVV10", "program": "dft", "known_error": "These runs use's own PAW data, which differ from the ground state's."}, "notes": ["Spin–orbit coupling is left out, which can move the gradients at and beside Bi, Ir and I. In our tests it moved some heavy elements' by next to nothing, and Bi's in Bi₂Se₃ by over half.", "Where the asymmetry is near 1, the signs and Vzz's axis say little.", "The remaining notes are on the crystal's structure and ground state.", "Without spin–orbit coupling, the gap in r²SCAN+rVV10 of a compound of Pb, Bi or Po can be far wider than the real one, as it is in PbTe and Bi₂Te₃.", "With spin–orbit coupling a gap in r²SCAN+rVV10 is usually too narrow, so it needn't be nearer the real one than the gap without."], "values": {"sites": {"Ir": {"isomer_shift_mm_per_s": -1.83, "quadrupole_splitting_mm_per_s": -0.42, "Vzz_1e21_V_per_m2": -2.38, "asymmetry": 0.96, "Vzz_axis": "at 15° to its shortest bond (to I)"}}}, "structure": {"cell": {"a": 7.307, "b": 12.66, "c": 7.084, "beta": 109.52}, "sites": [["Bi", "2a", 0, 0, 0], ["Ir", "2a", 0, 0.6671, 0], ["I", "4c", 0.2289, 0.8126, 0.2462], ["I", "4c", 0.2216, 0.6707, 0.7646], ["I", "4c", 0.2208, 0.5181, 0.2425]], "relaxed_in": "r²SCAN+rVV10", "starting_structure": "a calculated one from the Open Quantum Materials Database"}, "ground_state": {"method": "r²SCAN+rVV10", "program": "dft", "energy_above_hull_meV_per_atom": 48, "magnetic_order": "none"}, "notes_on_the_results": {"notes": ["The parameters are for atoms at rest. Velocities are for the γ ray of 73 keV. The splitting has the sign of eQVzz, for the ground level's tabulated quadrupole moment Q of +751 mb (Stone, IAEA, INDC(NDS)-0833, 2021).", "By Löwdin's projections in the DFT code, Ir's d orbitals hold 8.01 electrons, and dxy + dx²−y² − (dxz + dyz)/2 − dz² is −0.02, with z along the axis of Vzz. These counts move charge from anions to cations, so they compare only between sites with like neighbours, and to about 0.03 electron. A positive imbalance makes Vzz more positive, but uneven p orbitals, which aren't counted, often outweigh it.", "The isomer shift is against Ir metal, from the density at the nucleus by a straight line that is fitted to the measured shifts of 7 sites. So few sites make the known error itself unsure, and five of them are complex ions, which we calculated in salts of our own choice."]}, "run_times": {"this_property": ["r²SCAN+rVV10 single point with electric field gradients (8 atoms, 135 k-points): 59 s on 4 vCPUs (Intel Xeon).", "r²SCAN+rVV10 single point (8 atoms, 135 k-points): 80 s on 4 vCPUs (Intel Xeon).", "Together these used 9.3 vCPU-minutes."]}}